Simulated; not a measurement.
{"formula": "Cu2HfS3", "space_group": "C2/m", "property": "effective masses", "method": {"name": "r²SCAN without spin–orbit coupling or phonons, as the bare bands' conductivity masses, averaged over each edge's carriers at 300 K", "program": "The DFT code and BoltzTraP2 26.3.1"}, "notes": ["A carrier's mass is the harmonic mean over directions.", "The distance to the next band is the least at one k-point, among the states within 0.1 eV of the edge.", "Values are capped at 50 mₑ. A heavier mass is only rough, and the interpolation's noise can make it far too light.", "Coordinates of k are in the reciprocal axes of the conventional cell.", "The remaining notes are on the crystal's structure and ground state.", "r²SCAN puts Cu's and Ag's filled d levels too high, so such a compound's gap is typically 0.6 to 1.1 eV too narrow, and can close."], "caution": "Some of these results are doubtful; see the notes after them.", "values": {"electron_mass_mₑ": 0.81, "electron_masses_by_direction_mₑ": {"along b": 0.41, "at 18° from the normal to the bc plane": 1.1, "at 18° from c": 2.5}, "electron_density_of_states_mass_mₑ": 1.0, "effective_density_of_conduction_states_at_300_K_per_cm3": 2.7e+19, "conduction_bottom_at": "zone-boundary point k = (0, 0, 0.5)", "distance_to_the_next_conduction_band_eV": 0.63, "hole_mass_mₑ": 1.3, "hole_masses_by_direction_mₑ": {"along b": 0.58, "at 16° from [101]": 1.8, "at 31° from c": "over 50"}, "hole_density_of_states_mass_mₑ": 2.7, "effective_density_of_valence_states_at_300_K_per_cm3": 1.1e+20, "valence_top_at": "zone-boundary point k = (1, 0, 0)", "distance_to_the_next_valence_band_eV": 0.08}, "structure": {"cell": {"a": 18.286, "b": 3.725, "c": 6.588, "beta": 95.79}, "sites": [["Cu", "4i", 0.0416, 0, 0.1735], ["Cu", "4i", 0.2973, 0, 0.5313], ["Hf", "4i", 0.3499, 0, 0.9549], ["S", "4i", 0.0866, 0, 0.8467], ["S", "4i", 0.2434, 0, 0.2142], ["S", "4i", 0.4165, 0, 0.6525]], "relaxed_in": "r²SCAN", "starting_structure": "a calculated one from the Alexandria database"}, "ground_state": {"method": "r²SCAN", "program": "dft", "energy_above_hull_meV_per_atom": 8, "magnetic_order": "none"}, "notes_on_the_results": {"notes": ["Holes, whose edge lies at the zone-boundary point k = (1, 0, 0): 0.58 mₑ along b, 1.83 at 16° from [101] and 57 at 31° from c, with a harmonic mean of 1.32. Their density-of-states mass, with all bands and valleys, is 2.73 mₑ. At the edge's own wavevector, the next band lies 0.28 eV lower. Among the states within 0.1 eV of the edge, that vertical distance falls to about 0.08 eV.", "The gap of these bands, 0.80 eV, is well under HSE06's with spin–orbit coupling, 1.57, so their edges may be other states than the real ones, or have other shapes.", "The remaining notes are on the crystal's structure and ground state.", "The crystal lies 8 meV per atom above another structure of this formula, one built by analogy with a form of Tl₂ZrS₃, in space group P2_1/m."], "on_the_method": {"known_error": "These bands' gap is far from HSE06's, which our tests don't cover, and a light band's mass can then be off by a factor of two or more."}}, "run_times": {"this_property": ["r²SCAN single point with band energies, 5 runs (12 atoms, 135 k-points): from 11 s (bands at 82 k-points) to 19 s (bands at 320 k-points) on 16 vCPUs (AMD EPYC), summing to 77 s.", "BoltzTraP2, band interpolation and Boltzmann transport (12 atoms, 7 bands, 557 irreducible k-points): 6 s on 4 vCPUs (AMD EPYC).", "Together these used 21 vCPU-minutes."]}}